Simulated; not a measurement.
{"formula": "InVSbF6", "space_group": "P3", "property": "phonon spectrum", "method": {"name": "harmonic phonons by finite displacements in r²SCAN+U+rVV10", "program": "Our DFT code for the forces and phonopy 4.13 for the interpolation, with our own scripts for the force constants and sums", "known_error": "In our tests of r²SCAN, 11 of 136 crystals with a measured structure had an imaginary mode, and in 7 crystals whose lowest mode was at 20i to 73i cm⁻¹, VASP's lay within 9 cm⁻¹ of it."}, "notes": ["The LO–TO splitting is from Born charges and ε∞ found by perturbation theory in our DFT code with PBEsol+U, on the crystal as relaxed in PBEsol+U, with a U of 2.4 eV on V, so the longitudinal modes and the highest frequency are less sure than the rest.", "The optical frequencies at Γ are without the shift of the longitudinal modes.", "The zone's boundary is listed only where a wave doubles the cell.", "The dispersion's lines are in the reciprocal axes of the conventional cell, and run from Γ up to the wave that doubles the primitive cell. A point with * is interpolated, which is least sure for the lowest branches, and can make a real mode imaginary. At ζ = 0 the longitudinal modes have their shift for that direction. On a superlattice under 10 Å across, a low mode with * can be off by half or more, as one was in our test of HfVGe. Here the interpolation may well make the lowest modes too soft.", "A negative frequency is an imaginary one.", "The values leave out spin–orbit coupling.", "The remaining notes are on the crystal's structure and ground state.", "In our tests on five chlorides and bromides, the gap in r²SCAN with a U was up to 1.5 eV too narrow. We have tested no fluoride, whose gap may be several eV too narrow.", "With spin–orbit coupling a gap in r²SCAN+U+rVV10 is usually too narrow, so it needn't be nearer the real one than the gap without.", "r²SCAN+U+rVV10 can choose the wrong magnetic order, or give one to a crystal that really has none."], "caution": "Some of these results are doubtful; see the notes after them.", "values": {"has_imaginary_modes": null, "highest_frequency_cm-1": 506, "optical_frequencies_at_gamma_cm-1": [78, 78, 85, 88, 88, 111, 141, 141, 165, 171, 171, 179, 230, 253, 253, 311, 311, 376, 380, 380, 416, 420, 420, 465], "highest_longitudinal_frequency_at_gamma_cm-1": 505, "frequencies_at_zone_boundary_cm-1": {"L": [-12, 36, 47, 64, 71, 77, 90, 108, 115, 123, 149, 157, 165, 184, 221, 228, 249, 272, 318, 343, 356, 378, 397, 411, 427, 439, 472], "M": [18, 41, 59, 64, 73, 81, 90, 97, 124, 137, 145, 159, 177, 181, 213, 242, 250, 264, 323, 335, 358, 386, 390, 411, 436, 455, 475], "A": [40, 42, 42, 68, 68, 89, 96, 96, 137, 137, 153, 166, 179, 180, 180, 242, 247, 247, 316, 316, 386, 389, 389, 405, 405, 423, 506]}, "dispersion_cm-1": {"(ζ, 0, 0)": {"ζ = 0": [0, 0, 0, 78, 85, 88, 88, 107, 111, 141, 164, 165, 171, 179, 213, 230, 253, 255, 311, 313, 376, 380, 416, 416, 420, 465, 476], "ζ = 1/24*": [-3, 6, 11, 78, 85, 88, 88, 107, 111, 141, 159, 168, 172, 179, 212, 231, 253, 255, 311, 313, 376, 380, 415, 417, 420, 465, 476], "ζ = 1/4*": [17, 31, 50, 71, 80, 83, 89, 98, 111, 133, 148, 167, 173, 186, 212, 236, 253, 258, 317, 322, 368, 379, 406, 414, 428, 463, 474], "ζ = 1/2": [18, 41, 59, 64, 73, 81, 90, 97, 124, 137, 145, 159, 177, 181, 213, 242, 250, 264, 323, 335, 358, 386, 390, 411, 436, 455, 475]}, "(ζ, ζ, 0)": {"ζ = 0": [0, 0, 0, 78, 85, 88, 88, 107, 111, 141, 164, 165, 171, 179, 213, 230, 253, 255, 311, 313, 376, 380, 416, 416, 420, 465, 476], "ζ = 1/3*": [40, 47, 50, 60, 73, 74, 97, 107, 117, 146, 149, 150, 168, 201, 221, 228, 243, 268, 322, 339, 352, 384, 396, 404, 451, 451, 466], "ζ = 1/2": [18, 41, 59, 64, 73, 81, 90, 97, 124, 137, 145, 159, 177, 181, 213, 242, 250, 264, 323, 335, 358, 386, 390, 411, 436, 455, 475]}, "(0, 0, ζ)": {"ζ = 0": [0, 0, 0, 78, 78, 87, 88, 88, 141, 141, 148, 165, 171, 171, 182, 247, 253, 253, 311, 311, 380, 380, 391, 420, 420, 422, 505], "ζ = 1/4*": [27, 28, 30, 69, 79, 88, 91, 93, 138, 139, 149, 166, 176, 176, 181, 245, 248, 252, 311, 316, 383, 384, 389, 413, 414, 423, 506], "ζ = 1/2": [40, 42, 42, 68, 68, 89, 96, 96, 137, 137, 153, 166, 179, 180, 180, 242, 247, 247, 316, 316, 386, 389, 389, 405, 405, 423, 506]}}, "density_of_states": {"bin_width_cm-1": 40, "percent_of_modes": [5, 14, 12, 11, 9, 7, 8, 3, 6, 9, 9, 5, 1], "percent_imaginary": 0.5}, "mean_frequency_cm-1": null, "zero_point_energy_meV_per_atom": null, "vibrational_entropy_J_per_K_mol_atoms": null, "isochoric_heat_capacity_J_per_K_mol_atoms": null}, "structure": {"cell": {"a": 5.854, "c": 4.896}, "sites": [["In", "1a", 0, 0, 0], ["V", "1b", "1/3", "2/3", 0.5442], ["Sb", "1c", "2/3", "1/3", 0.4582], ["F", "3d", 0.0687, 0.7336, 0.3378], ["F", "3d", 0.4564, 0.0412, 0.7321]], "relaxed_in": "r²SCAN+U+rVV10 (U = 1 eV on V)", "starting_structure": "a calculated one from the Alexandria database"}, "ground_state": {"method": "r²SCAN+U+rVV10", "program": "our DFT code", "energy_above_hull_meV_per_atom": 248, "magnetic_order": "ferromagnetic", "kind_of_order_is_decided_in_this_method": false}, "notes_on_the_results": {"notes": ["The force constants are from frozen waves at 4 distinct wavevectors, on a superlattice that is at least 9 Å across. One more wave was calculated, where the interpolation was imaginary. One further wave was calculated apart, and the interpolation doesn't use it.", "It isn't settled whether any mode is imaginary. The lowest calculated mode is 12i cm⁻¹ at L. That mode's stiffness is within the calculation's noise of zero. It has 57% of its kinetic energy on F, 19% on V, 14% on Sb and 10% on In. F moves furthest.", "The sums over the modes don't count as values, since they need every mode to be real, which is in doubt. With every imaginary mode, which is 0.5% of all, taken as a real one of the same size, the sums over the zone give a mean frequency of 220 cm⁻¹, a zero-point energy of 41.0 meV per atom, and at 298 K an entropy of 32.1 and a heat capacity of 22.1 J/(K·mol of atoms). The lowest gap in the spectrum runs from 272 to 310 cm⁻¹.", "The forces are those of its calculated ferromagnetic order at 0 K.", "The remaining notes are on the crystal's structure and ground state.", "The magnetic order is undecided, since the lowest states are too close to rank with confidence.", "The gap depends on the order: in r²SCAN+U+rVV10 and on the same k-points, another state, with opposed spins and no net moment, has a gap that is 0.11 eV wider."]}, "run_times": {"this_property": ["Our DFT code, r²SCAN+U+rVV10 single point, 3 runs (9 atoms, spin-polarised): from 33 s (192 k-points) to 90 s (180 k-points) on 4 vCPUs (AMD EPYC), summing to 3.2 min.", "Our DFT code, r²SCAN+U+rVV10 single point, 135 runs (spin-polarised): from 12 s (9 atoms, 192 k-points) to 2.9 min (54 atoms, 30 k-points) on 16 vCPUs, summing to 1.9 h.", "Our DFT code, PBEsol+U single point (9 atoms, 80 k-points, spin-polarised): 10 s on 4 vCPUs (AMD EPYC).", "Our DFT code, PBEsol+U relaxation, 2 runs (9 atoms, spin-polarised): 14 s (4×4×4 k-mesh, 2 steps) and 30 s (80 k-points, 11 steps) on 4 vCPUs (AMD EPYC).", "Our DFT code, PBEsol+U relaxation (9 atoms, 300 k-points, spin-polarised, 2 steps): 10 s on 16 vCPUs (AMD EPYC).", "Our DFT code, PBEsol+U single point with band energies (9 atoms, 300 k-points, bands at 92 k-points, spin-polarised): 15 s on 16 vCPUs (AMD EPYC).", "Our DFT code, PBEsol+U single point with band energies, 2 runs (9 atoms, 300 k-points, spin-polarised): 38 s (bands at 47 k-points) and 53 s (bands at 42 k-points) on 4 vCPUs (AMD EPYC).", "Our DFT code, PBEsol+U DFPT permittivity and Born charges with their ground state (9 atoms, 5×5×5 k-mesh, further k-points of its own for the field's response, spin-polarised): 26 s on 16 vCPUs (AMD EPYC).", "phonopy, phonon spectrum and thermal properties from given force constants (9 atoms): 3 s on 4 vCPUs (AMD EPYC).", "phonopy, phonon density of states from given force constants (9 atoms): 3 s on 4 vCPUs (AMD EPYC).", "phonopy, phonon dispersion from given force constants (9 atoms): 2 s on 4 vCPUs (AMD EPYC).", "Together these used 31 vCPU-hours."]}}